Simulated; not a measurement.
{"formula": "Al2SiTe", "space_group": "I-42d", "property": "relaxed structure and formation energy", "method": {"name": "r²SCAN+rVV10", "program": "dft", "known_error": "On compounds with a large volume per atom in our tests, it missed measured formation enthalpies by 0.06 eV per atom and volumes by 1.7% on average."}, "notes": ["A learned potential took the relaxation's first steps, and DFT finished it. No distortion of lower symmetry was looked for, except any that an order of spins or orbitals brings, so the crystal may be unstable against one.", "The values with spin–orbit coupling rest on a further run, with no atom moved. All the others leave it out.", "The hull is built from a list of measured and predicted phases of these elements, in the same method. Most of those were relaxed by a learned potential and then loosely by DFT, which in a few left the potential's cell as it was.", "The formation energy is relative to fcc Al, diamond Si and trigonal Te.", "Our list of phases has no other structure of this formula, so none was compared.", "The gap in r²SCAN+rVV10 is typically 20 to 30% too narrow, by our tests.", "With spin–orbit coupling a gap in r²SCAN+rVV10 is usually too narrow, so it needn't be nearer the real one than the gap without."], "values": {"formation_energy_eV_per_atom": -0.179, "energy_above_hull_meV_per_atom": 42, "cohesive_energy_eV_per_atom": 3.88, "band_gap_eV": 1.23, "gap_is_direct": true, "least_direct_gap_eV": 1.23, "density_g_per_cm3": 3.32, "volume_Å3_per_atom": 26.2, "magnetic_order": "none", "formation_energy_with_spin_orbit_eV_per_atom": -0.174, "band_gap_with_spin_orbit_eV": 1.11, "least_direct_gap_with_spin_orbit_eV": 1.11, "dimensions_of_bonding": 3, "is_polar": false, "nearest_neighbours_Å": {"Al–Si": 2.43, "Al–Te": 2.74}, "neighbours": {"Al": "2 Si at 2.43 Å (120° apart) and 2 Te at 2.74 Å", "Si": "4 Al at 2.43 Å [tetrahedron, angles 105 to 112°]", "Te": "4 Al at 2.74 Å [TeAl₄ tetrahedron, angles 107 to 114°]"}, "shortest_distances_of_other_pairs_Å": {"Al–Al": 3.84}, "lowest_mixture_of_other_formulas": [{"formula": "Al7Te10", "space_group": "R32", "share_of_atoms": 0.425, "formation_energy_eV_per_atom": -0.52, "structure_is_from": "the Materials Project"}, {"formula": "Al", "share_of_atoms": 0.325}, {"formula": "Si", "share_of_atoms": 0.25}], "energy_above_that_mixture_meV_per_atom": 42}, "structure": {"cell": {"a": 5.94, "c": 11.881}, "sites": [["Al", "8d", 0.2047, 0.25, 0.125], ["Si", "4a", 0, 0, 0], ["Te", "4b", 0, 0, 0.5]], "relaxed_in": "r²SCAN+rVV10", "before_relaxation": {"source": "a calculated one from the Alexandria database", "space_group": "I-42d", "cell": {"a": 5.993, "c": 11.987}, "sites": [["Al", "8d", 0.2036, 0.25, 0.125], ["Si", "4a", 0, 0, 0], ["Te", "4b", 0, 0, 0.5]]}}, "notes_on_the_results": {"notes": ["No moments survive from a start with parallel spins.", "The band gap is direct, at Γ."]}, "run_times": {"relaxation_and_ground_state": ["The learned potential PET-MAD, first guess at the structure, which DFT may not use (8 atoms): 17 s on 4 vCPUs (AMD EPYC).", "r²SCAN+rVV10 single point, 3 runs (8 atoms): from 12 s (32 k-points) to 42 s (75 k-points, spin-polarised) on 4 vCPUs (AMD EPYC), summing to 68 s.", "r²SCAN+rVV10 relaxation (8 atoms, 75 k-points, 4 steps): 38 s on 4 vCPUs (AMD EPYC).", "r²SCAN+rVV10 single point with band energies, 3 runs (8 atoms, 75 k-points): from 13 s (bands at 12 k-points) to 20 s (bands at 49 k-points) on 4 vCPUs, summing to 46 s.", "r²SCAN+rVV10+SOC single point with band energies (8 atoms, 32 k-points, bands at 9 k-points): 26 s on 4 vCPUs (AMD EPYC).", "r²SCAN+rVV10+SOC single point with band energies (8 atoms, 32 k-points, with a search for the band edges): 23 s on 16 vCPUs (AMD EPYC).", "Together these used 19 vCPU-minutes."]}}